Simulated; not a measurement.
{"formula": "K2Na2NpO4", "space_group": "C2/m", "property": "relaxed structure and formation energy", "method": {"name": "r²SCAN+U (U = 1 eV on Np)", "program": "dft", "known_error": "On 18 oxides and halides of Np and Pu in our tests, each left out of the fit of its elements' energies, it missed measured formation enthalpies by 0.04 eV per atom on average, but, partly against estimated enthalpies, it put some halides 0.05 to 0.27 too low."}, "notes": ["A learned potential took the relaxation's first steps, and DFT finished it. No distortion of lower symmetry was looked for, except any that an order of spins or orbitals brings, so the crystal may be unstable against one.", "The values with spin–orbit coupling rest on a further run, with no atom moved and the spins started along c. All the others leave it out.", "The hull is built from a list of measured and predicted phases of these elements, in the same method. Most of those were relaxed by a learned potential and then loosely by DFT, which in a few left the potential's cell as it was.", "The energies of the metals with a U, and of O₂, F₂ and Cl₂, each have a shift that is fitted to measured formation enthalpies.", "A label such as O1 counts that element's sites, in the structure's order.", "The formation energy is relative to bcc K, bcc Na, Np's fitted energy and O₂'s fitted energy.", "Our list of phases has no other structure of this formula, so none was compared.", "The moments on neptunium are the spins alone, without the orbital moment, which opposes the spin and is usually as large or larger. The real moments on neptunium, and their order, may be quite different, or they may vanish.", "Neptunium has no stable isotope, so this crystal is radioactive.", "The formation energy isn't corrected for spin–orbit coupling.", "In our tests on NpO₂ and PuO₂, the gap in r²SCAN+U was 0.9 to 1.4 eV too narrow (against the measured gaps in McCleskey et al., J. Appl. Phys. 113, 013515, 2013).", "With spin–orbit coupling a gap in r²SCAN+U is usually too narrow, so it needn't be nearer the real one than the gap without.", "r²SCAN+U can choose the wrong magnetic order, or give one to a crystal that really has none."], "caution": "Some of these results are doubtful; see the notes after them.", "values": {"formation_energy_eV_per_atom": -2.221, "energy_above_hull_meV_per_atom": 23, "band_gap_eV": 0.89, "gap_is_direct": false, "least_direct_gap_eV": 0.92, "density_g_per_cm3": 4.43, "volume_Å3_per_atom": 17.73, "magnetic_order": "ferromagnetic", "kind_of_order_is_decided_in_this_method": false, "net_moment_μB_per_formula_unit": 3.0, "band_gap_with_spin_orbit_eV": 0.74, "dimensions_of_bonding": 3, "is_polar": false, "nearest_neighbours_Å": {"Np–O": 2.21, "Na–O": 2.29, "K–O": 2.67}, "neighbours": {"K": "5 O (1 at 2.67, 2 at 2.69 and 2 at 2.85 Å)", "Na": "4 O (3 at 2.29 and 1 at 2.32 Å) [NaO₄, with angles of 88, 105, 106 and 156°]", "Np": "6 O (2 at 2.21 and 4 at 2.35 Å) [NpO₆ octahedron, angles 79 to 101°]", "O1": "1 Np at 2.21 Å, 3 Na (2 at 2.29 and 1 at 2.32 Å) and 2 K at 2.69 Å", "O2": "1 Na at 2.29 Å, 2 Np at 2.35 Å and 3 K (1 at 2.67 and 2 at 2.85 Å)"}, "shortest_distances_of_other_pairs_Å": {"Na–Na": 2.79, "Na–Np": 3.26, "K–Na": 3.35, "K–K": 3.46, "Np–Np": 3.63, "K–Np": 3.68}, "lowest_mixture_of_other_formulas": [{"formula": "Na5NpO5", "space_group": "C2/m", "share_of_atoms": 0.489, "formation_energy_eV_per_atom": -2.25, "structure_is_from": "OQMD"}, {"formula": "K2NpO3", "space_group": "C2/c", "share_of_atoms": 0.356, "formation_energy_eV_per_atom": -2.644, "structure_is_by_analogy": true}, {"formula": "K6NpO6", "space_group": "R-3", "share_of_atoms": 0.096, "formation_energy_eV_per_atom": -2.119, "structure_is_by_analogy": true}, {"formula": "K", "share_of_atoms": 0.059}], "energy_above_that_mixture_meV_per_atom": 23}, "structure": {"cell": {"a": 12.568, "b": 3.631, "c": 8.772, "beta": 127.15}, "sites": [["K", "4i", 0.1818, 0, 0.7925], ["Na", "4i", 0.3536, 0, 0.6132], ["Np", "2a", 0, 0, 0], ["O", "4i", 0.1974, 0, 0.2828], ["O", "4i", 0.4375, 0, 0.1]], "relaxed_in": "r²SCAN+U (U = 1 eV on Np)", "before_relaxation": {"source": "a calculated one from the Alexandria database", "space_group": "C2/m", "cell": {"a": 12.829, "b": 3.548, "c": 9.033, "beta": 125.66}, "sites": [["K", "4i", 0.1846, 0, 0.7897], ["Na", "4i", 0.3745, 0, 0.6149], ["Np", "2a", 0, 0, 0], ["O", "4i", 0.1695, 0, 0.2593], ["O", "4i", 0.4313, 0, 0.08]]}}, "notes_on_the_results": {"notes": ["Through its 4 O, Na shares edges with 2 Na and 2 Np, and corners with 2 Na (Na–O–Na 105°) and 1 Np. Through its 6 O, Np shares edges with 4 Na and 2 Np, and corners with 2 Na. That count leaves out K.", "The magnetic order is undecided, since the lowest states are too close to rank with confidence.", "Occupations of the f shells' natural orbitals, out of 1 for each spin, with U = 1 eV on Np: Np, majority 1.00, 0.99 × 2, 0.18, 0.13, 0.11, 0.00 and minority 0.13, 0.10, 0.08, 0.04, 0.03 × 2, 0.00. These 5f orbitals are found without spin–orbit coupling, which would mix them, so the real states are combinations of them.", "The electrons with a U may settle in several states, and this is the lowest that a search found in this cell.", "The band gap is indirect, from the zone-boundary point k = (1, 0, −0.5) to Γ. Both edges of the gap belong to the majority spin. The least direct gap within one spin lies at Γ. Here k is in the reciprocal axes of the conventional cell."]}, "run_times": {"relaxation_and_ground_state": ["The learned potential PET-OMat, first guess at the structure, which DFT may not use (9 atoms): 7 s on 4 vCPUs (AMD EPYC).", "r²SCAN+U single point, 12 runs: from 12 s (9 atoms, 40 k-points, spin-polarised, light settings) to 6.0 min (18 atoms, 40 k-points, spin-polarised, light settings) on 4 vCPUs (Intel Xeon), summing to 22 min.", "r²SCAN+U single point, 7 runs (spin-polarised): from 43 s (9 atoms, 81 k-points) to 6.2 min (36 atoms, 32 k-points, light settings) on 16 vCPUs (Intel Xeon), summing to 18 min.", "r²SCAN+U search for the lowest filling of the orbitals, 2 runs (9 atoms, 24 k-points, spin-polarised, light settings): 34 s to 2.0 min each on 4 vCPUs (Intel Xeon).", "r²SCAN+U relaxation, 2 runs (9 atoms, spin-polarised): 2.1 min (128 k-points, 6 steps) and 7.7 min (288 k-points, 10 steps) on 16 vCPUs (Intel Xeon).", "r²SCAN+U single point with band energies, 2 runs (9 atoms, 240 k-points, spin-polarised): 40 s (bands at 21 k-points) and 44 s (bands at 226 k-points) on 16 vCPUs (Intel Xeon).", "r²SCAN+U single point with band energies (9 atoms, 81 k-points, bands at 16 k-points, spin-polarised): 51 s on 4 vCPUs (Intel Xeon).", "r²SCAN+U+SOC single point with band energies, 2 runs (9 atoms, 81 k-points): 63 s (bands at 16 k-points) and 3.4 min (with a search for the band edges over many further k-points) on 16 vCPUs (Intel Xeon).", "Together these used 11 vCPU-hours."]}}